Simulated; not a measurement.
{"film": "amorphous Ga–Zn oxide (Ga:Zn = 1:1)", "defect": "an oxygen vacancy", "method": "Plane-wave PAW DFT in VASP 6.6.1, with the potentials In_d, Ga_d_GW, Zn, O and H, at 450 eV, in a periodic amorphous cell of about 72 metal atoms, made self-consistent at the one k-point (¼, ¼, ¼). Each run begins with a rough one in PBEsol, which in a charged cell gives a BRMIX warning, as it starts from neutral atoms. Every run is a single point at a structure that r²SCAN relaxed in our DFT code, in a cell that a learned potential had quenched. A defect's structure is a minimum from a search about one site. It needn't be the lowest there, nor its charge the stable one. The cell has one defect for about 100 O, and a uniform background cancels any charge. Its O are matched to the perfect film's by the least movement, which also names any vacant site, and a distance from the defect is from the nearest of that site and its H. r²SCAN and LAK are meta-GGAs, and HSE06 is a screened hybrid. A shift is a core electron's binding energy, as XPS sees it, less its element's mean in the perfect cell. An initial-state shift has no hole, and is that of the depth of r²SCAN's 1s level, for the metals too. A shift with the hole comes from the cost in total energy of taking an electron from one atom's O 1s, In 3d, Ga 2p or Zn 2p shell and out of the cell, while the valence electrons relax, without spin, and the atoms and the other core electrons are held. That cost less the 1s level's depth is set against its mean over eight O, or two atoms of that metal, drawn at random from the perfect cell, and the difference is added to the initial-state shift. A defect's cell is aligned with the perfect one on the levels of the half of the atoms that lie furthest from the defect. The atoms described are any hydroxyl's O, the nearest metal to any H on metal and, where electrons are trapped, the nearby metal or pair of metals whose spheres gain most s electrons in r²SCAN. Beside an H, those must also match the metals that hold the electrons in our DFT code. If that leaves no O or no metal, the most changed one is added, which is that within 4 Å whose 1s level the defect moves most, up or down. In, Ga and Zn count as bonded to O within 2.65, 2.35 and 2.5 Å, and to H within 2.45, 2.2 and 2.25, and H to O within 1.3.", "film's_making": "The film is modelled by 8 cubic, periodic and stoichiometric cells of 162 atoms, with no surface and no hydrogen of their own. A learned potential cooled each from a melt, at 10 K/ps from 1,900 to 700 K, at no pressure. r²SCAN relaxed the cells to zero pressure, though a cube keeps a shear stress of about 1 GPa, and aged them: it put a vacancy (neutral, and +2) or a proton at each O, or a hydride beside each metal atom, relaxed, undid that and relaxed again, and kept any form that was over 0.04 eV lower with no O–O or metal–metal bond. A wider search can still find lower ones. A sputtered or ALD film isn't made so, and its structure may differ.", "known_errors": "An initial-state shift can have the wrong sign beside a defect: in our first 450 or so defects, r²SCAN's hole added 0.4 to 1.0 eV at a hydroxyl, and took 0.3 to 1.0 eV from a metal with trapped electrons, 0.2 ± 0.1 from a hydride's metal and 0.1 ± 0.2 from an O beside a vacancy. Beside a charged defect that was alone, with no free carriers, the shifts would be roughly 0.2 eV higher for each positive charge and lower for each negative one, which can be 100% of them, and that isn't added. The few drawn atoms leave the zero of the shifts with a hole unsure by about 0.04 eV, or 8% of a shift of 0.5 eV. In five defects' cells, a cutoff of 600 eV or four k-points moved r²SCAN's shifts by at most 0.01 eV, or 2% of their mean size. Between gases, such shifts were within about 5% of those of PySCF with all electrons, though each metal had only two or three gases. No larger cell was tried, and no second code has repeated a film.", "lab_check": "Against hydroxyls' measured O 1s shifts in eight crystalline hydroxides and oxyhydroxides, r²SCAN's were 14% (0.16 eV) off on average, mostly too small, which passes our bar of 25%. LAK's and HSE06's were 12% off. In amorphous InGaZnO₄, ZnGa₂O₄ and ZnAl₂O₄, seven separations of O 1s from a metal's line, less the same in that metal's own oxide, were 92% (0.23 eV) off in r²SCAN, which misses that bar, though the sources themselves scatter by 0.1 to 0.3 eV. The shifts of metal–metal bonds in GaSe and InSe had the right sign and were 33% too small, but are too few for a test. No shift at a vacancy or a hydride was checked.", "series": "XPS shifts: oxygen vacancies in amorphous Ga–Zn oxide (Ga:Zn = 1:1)", "cell": {"name": "cell 7, site 82", "atoms_with_no_defect": "Ga36 Zn36 O90", "side_Å": 12.69, "film's_density_g/cm³": 5.17}, "charge": "+2", "metals_about_the_vacant_site_in_the_perfect_film": "Ga2Zn2", "atoms_within_4_Å_of_the_defect_or_described_below,_by_their_numbers_in_this_cell,_xyz_in_Å": "the vacant site: 0.00 0.00 0.00; O 150: -1.52 0.23 -0.13; Ga 2: -0.87 -1.54 -0.45; Ga 31: -0.67 1.52 -1.15; Zn 42: -0.03 -0.29 2.13; O 118: 0.11 -1.96 1.04; O 82: 0.04 -1.26 -2.00; Zn 52: 1.78 -0.32 -1.89; O 147: 0.92 1.49 -2.09; O 108: 0.87 1.57 2.06; O 146: 2.90 0.61 -0.54; O 107: -0.60 3.04 -0.11; O 77: -1.96 -0.12 2.61; Zn 49: 2.73 1.48 1.32; Zn 71: -3.04 0.77 1.24; Ga 20: -0.24 3.00 1.71; O 132: -2.15 -2.81 -0.76; Zn 55: 2.34 2.54 -1.20; O 95: 1.56 -0.77 3.24; O 144: -1.71 2.19 -2.50; Ga 29: 1.45 -3.15 1.47; Zn 47: -1.14 -1.00 -3.53; O 89: 3.05 -2.28 1.19", "about_this_form": ["A wider search in r²SCAN has since found a lower form at this site and charge."], "atoms": [{"line": "O 1s of atom 150", "is": "the most changed O within 4 Å", "neighbours_(and_how_many_O_each_metal_has)": "Ga at 1.85 Å (4 O), Ga at 1.91 Å (4 O), Zn at 2.11 Å (4 O)", "from_the_defect_Å": 1.55, "in_the_perfect_film": "Ga at 1.83 Å (4 O), Zn at 1.93 Å (4 O), Ga at 2.04 Å (5 O)", "moved_from_there_Å": 1.14, "initial-state_shift_in_r²SCAN_eV": 0.63, "of_which_the_change_from_the_perfect_film_eV": 0.92, "shift_with_the_hole_eV": {"r²SCAN": 0.55, "LAK": 0.59, "HSE06": 0.6}}, {"line": "Zn 2p of atom 71", "is": "the most changed metal within 4 Å", "neighbours": "O at 1.95, 1.99, 2.11 and 2.26 Å; nearest metal Ga at 3.04 Å", "from_the_defect_Å": 3.37, "in_the_perfect_film": "O at 1.93, 2.00, 2.05 and 2.14 Å; nearest metal Zn at 2.99 Å", "moved_from_there_Å": 0.23, "initial-state_shift_in_r²SCAN_eV": 0.82, "of_which_the_change_from_the_perfect_film_eV": 0.51, "shift_with_the_hole_eV": {"r²SCAN": 0.8, "LAK": 0.83, "HSE06": 0.83}}], "other_atoms_within_4_Å": {"columns": "the atom (and its neighbours), its distance from the defect in Å, its initial-state shift in r²SCAN, and the change in that from the perfect film, in eV", "rows": ["Ga 2 (4 O) 1.82 0.15 0.19", "Ga 31 (4 O, was 5 O) 2.02 0.33 0.47", "Zn 42 (4 O, was 5 O) 2.15 0.33 0.41", "O 118 (Ga2Zn) 2.22 0.36 0.70", "O 82 (GaZn2) 2.37 0.12 0.30", "Zn 52 (4 O, was 5 O) 2.61 0.35 0.32", "O 147 (GaZn3) 2.73 0.16 0.48", "O 108 (GaZn3) 2.73 0.59 0.42", "O 146 (GaZn3) 3.01 0.13 0.20", "O 107 (Ga2Zn) 3.10 0.38 0.24", "O 77 (GaZn3) 3.27 0.32 0.09", "Zn 49 (4 O) 3.37 0.21 0.12", "Ga 20 (4 O) 3.46 0.23 0.21", "O 132 (Ga2Zn) 3.62 0.55 0.16", "Zn 55 (4 O) 3.66 0.27 0.15", "O 95 (GaZn3) 3.68 -0.23 -0.04", "O 144 (Ga3) 3.74 0.55 0.64", "Ga 29 (4 O) 3.77 0.24 0.32", "Zn 47 (4 O) 3.84 0.22 0.18", "O 89 (Ga2Zn) 3.99 0.10 -0.09"]}, "initial-state_shifts_in_r²SCAN_of_the_cell's_89_O": {"mean_change_from_the_perfect_film_of_the_12_within_4_Å_eV": 0.34, "greatest_eV": {"here": 0.89, "at_the_same_sites_in_the_perfect_film": 0.78}, "number_over_+0.8_eV": {"here": 2, "at_the_same_sites_in_the_perfect_film": 0}}, "rough_addition_to_the_shifts_beside_the_defect_if_it_were_alone,_with_no_background_or_free_carriers,_as_a_point_charge_in_the_film's_calculated_static_permittivity_eV": 0.49, "mean_seconds_for_one_hole_on_16_vCPUs,_with_the_last_two_starting_from_r²SCAN's_orbitals": {"the start in PBEsol": 394, "r²SCAN": 450, "LAK": 472, "HSE06": 3392}, "run_times": ["r²SCAN ground state, with core levels and field gradients, in VASP, 2 runs (161 to 162 atoms): 487 to 645 s each on 16 vCPUs (AMD EPYC).", "single points with a core hole in r²SCAN, then LAK, then HSE06, in VASP, 2 runs (161 atoms): 4,598 to 4,824 s each on 16 vCPUs (AMD EPYC, Intel Xeon).", "LAK ground state, with core levels and field gradients, in VASP (161 atoms): 417 s on 16 vCPUs (AMD EPYC).", "HSE06 ground state, with core levels and field gradients, in VASP (161 atoms): 3,855 s on 16 vCPUs (AMD EPYC)."]}